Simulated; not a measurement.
{"formula": "SmTbO2Se", "space_group": "P3m1", "property": "relaxed structure and formation energy", "method": {"name": "r²SCAN", "program": "our DFT code", "known_error": "On compounds of trivalent lanthanides with 4f in the core in our tests, it missed measured volumes by 1.5% and five formation enthalpies by 0.1 eV per atom on average. Its competing phases and elements may have used any of our builds. Put on one zero, their energies agreed within 0.13 meV per atom in nine of ten, but about one magnetic run in fifty ended in another state."}, "notes": ["A learned potential took the relaxation's first steps, and DFT finished it. No distortion of lower symmetry was looked for, except any that an order of spins or orbitals brings, so the crystal may be unstable against one.", "The hull is built from a list of measured and predicted phases of these elements, in the same method. Most of those were relaxed by a learned potential and then loosely by DFT, which in a few left the potential's cell as it was.", "A label such as O1 counts that element's sites, in the structure's order.", "Our list of phases has no other structure of this formula, so none was compared.", "Sm and Tb are calculated as trivalent, with their 4f electrons held in the core, so those moments and levels are left out. Their PAW files are pslibrary's, regenerated with an added f projector that was set by agreement with VASP.", "The gap in r²SCAN is usually too narrow, unless a real 4f level lies inside it."], "values": {"formation_energy_eV_per_atom": -3.404, "energy_above_hull_meV_per_atom": 4, "band_gap_eV": 2.51, "gap_is_direct": false, "least_direct_gap_eV": 2.93, "density_g_per_cm3": 7.72, "volume_Å3_per_atom": 18.07, "magnetic_order_without_4f_moments": "none", "dimensions_of_bonding": 3, "is_polar": true, "nearest_neighbours_Å": {"Tb–O": 2.28, "Sm–O": 2.33, "Tb–Se": 2.99}, "neighbours": {"Sm": "4 O (3 at 2.33 and 1 at 2.34 Å) and 3 Se at 3.02 Å", "Tb": "4 O (1 at 2.28 and 3 at 2.31 Å) and 3 Se at 2.99 Å", "O1": "3 Tb at 2.31 Å and 1 Sm at 2.34 Å", "O2": "1 Tb at 2.28 Å and 3 Sm at 2.33 Å", "Se": "3 Tb at 2.99 Å and 3 Sm at 3.02 Å"}, "shortest_distances_of_other_pairs_Å": {"Sm–Tb": 3.66, "Sm–Sm": 3.89, "Tb–Tb": 3.89}, "lowest_mixture_of_other_formulas": [{"formula": "Sm2O2Se", "space_group": "P-3m1", "share_of_atoms": 0.5, "formation_energy_eV_per_atom": -3.37, "structure_is_from": "the Materials Project"}, {"formula": "Tb2O2Se", "space_group": "P-3m1", "share_of_atoms": 0.5, "formation_energy_eV_per_atom": -3.445, "structure_is_from": "the Materials Project"}], "energy_above_that_mixture_meV_per_atom": 4}, "structure": {"cell": {"a": 3.893, "c": 6.882}, "sites": [["Sm", "1a", 0, 0, 0], ["Tb", "1b", "1/3", "2/3", 0.4199], ["O", "1a", 0, 0, 0.3397], ["O", "1b", "1/3", "2/3", 0.0892], ["Se", "1c", "2/3", "1/3", 0.7067]], "relaxed_in": "r²SCAN", "before_relaxation": {"source": "a calculated one from the Open Quantum Materials Database", "space_group": "P3m1", "cell": {"a": 3.887, "c": 6.852}, "sites": [["Sm", "1a", 0, 0, 0], ["Tb", "1b", "1/3", "2/3", 0.4219], ["O", "1a", 0, 0, 0.3418], ["O", "1b", "1/3", "2/3", 0.0891], ["Se", "1c", "2/3", "1/3", 0.7076]]}}, "notes_on_the_results": {"notes": ["Through its 4 O and 3 Se, Sm shares edges with 6 Sm and 6 Tb, and corners with 3 Tb. Through its 4 O and 3 Se, Tb shares edges with 6 Sm and 6 Tb, and corners with 3 Sm.", "The formation energy is relative to rhombohedral Sm, hcp Tb (taken without spin, though weak 5d moments would lower that metal by about 20 meV per atom in r²SCAN with 4f frozen), O₂ molecules and trigonal Se.", "Holding 4f in the core leaves false steps in formation energy from one lanthanide to the next. In our tests against measurement, and relative to La₂O₃, the sesquioxides in plain r²SCAN are bound too weakly by 0.4 eV for each Pr, 0.25 for Nd and 0.1 for Sm, and too strongly by up to 0.1 for Tb to Er and 0.2 for Tm. Gd's and Lu's, with 4f in the valence, are 0.15 and 0.2 too weak on that scale. The steps are smaller in alloys. The energy above the hull mostly cancels these steps. A frozen 4f shell overstates the lanthanides' contraction. In our r²SCAN tests against measured cells, insulators' volumes were typically 2% too large with Pr or Nd and 1 to 2% too small with Dy to Tm, against 0.5% too large with Y, La or Lu. Sm's empty 4f level may really lie below the conduction band, and narrow the gap. Tb's filled 4f level can really lie above the anions' bands, and narrow the gap greatly. Tb₂O₃'s measured optical gap is 3.8 eV (quoted by Gillen et al., arXiv:1208.0503), while in our test HSE06 gave 5.1 with Tb's 4f shell frozen.", "No moments survive from a start with parallel spins.", "The band gap is indirect, from A to K. The least direct gap lies at Γ."]}, "run_times": {"relaxation_and_ground_state": ["The learned potential PET-OMat, first guess at the structure, which DFT may not use (5 atoms): 11 s on 4 vCPUs (AMD EPYC).", "Our DFT code, r²SCAN single point, 2 runs (5 atoms): 7 s (144 k-points, spin-polarised) and 21 s (450 k-points) on 4 vCPUs (Intel Xeon).", "Our DFT code, r²SCAN relaxation (5 atoms, 144 k-points, 5 steps): 9 s on 4 vCPUs (Intel Xeon).", "Our DFT code, r²SCAN single point with band energies, 2 runs (5 atoms, 144 k-points): 6 s (bands at 11 k-points) and 17 s (bands at 77 k-points) on 4 vCPUs (Intel Xeon).", "Together these used 4.7 vCPU-minutes."]}}